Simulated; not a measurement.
{"formula": "RbGaMo2O8", "space_group": "P-3m1", "property": "electric field gradients and quadrupole couplings", "method": {"name": "r²SCAN", "program": "dft", "known_error": "In our tests on 74 crystals, 83 quadrupole couplings of various elements lay typically 10% from the measured ones, and within 25% four times in five, though small ones can be far off."}, "notes": ["The gradients are for atoms at rest. Vzz is the tensor's principal value of largest size. A coupling is the size of eQVzz/h, for the isotope's tabulated quadrupole moment Q (Stone, IAEA, INDC(NDS)-0833, 2021). A site's number counts its element's sites in the structure's order.", "The remaining notes are on the crystal's structure and ground state.", "In a wide-gap oxide of Ti, V, Nb, Ta, Mo or W, the gap in r²SCAN is typically 0 to 15% below the measured edge of absorption, by our tests."], "values": {"sites": {"Rb": {"Vzz_1e21_V_per_m2": -4.33, "asymmetry": 0.0, "isotope": "87Rb", "quadrupole_coupling_size_MHz": 14.0, "highest_NQR_line_MHz": 6.99}, "Ga": {"Vzz_1e21_V_per_m2": -0.41, "asymmetry": 0.0, "Vzz_axis": "along c", "isotope": "69Ga", "quadrupole_coupling_size_MHz": 1.71, "highest_NQR_line_MHz": 0.856}, "Mo": {"Vzz_1e21_V_per_m2": 2.38, "asymmetry": 0.0, "isotope": "95Mo", "quadrupole_coupling_size_MHz": 1.27, "highest_NQR_line_MHz": 0.38}, "O1": {"Vzz_1e21_V_per_m2": 1.17, "asymmetry": 0.0, "isotope": "17O", "quadrupole_coupling_size_MHz": 0.725, "highest_NQR_line_MHz": 0.218}, "O2": {"Vzz_1e21_V_per_m2": 5.36, "asymmetry": 0.27, "isotope": "17O", "quadrupole_coupling_size_MHz": 3.32, "highest_NQR_line_MHz": 0.981}}}, "structure": {"cell": {"a": 5.65, "c": 7.484}, "sites": [["Rb", "1a", 0, 0, 0], ["Ga", "1b", 0, 0, 0.5], ["Mo", "2d", "1/3", "2/3", 0.2721], ["O", "2d", "1/3", "2/3", 0.0422], ["O", "6i", 0.1605, 0.8395, 0.345]], "relaxed_in": "r²SCAN", "starting_structure": "a calculated one from the Open Quantum Materials Database"}, "ground_state": {"method": "r²SCAN", "program": "dft", "energy_above_hull_meV_per_atom": 0, "magnetic_order": "none"}, "notes_on_the_results": {"notes": ["By Löwdin's projections, Ga's p orbital along the axis of Vzz holds 0.45 electrons, and the two across it 0.42 each on average. These counts move charge from anions to cations, so they compare only between sites with like neighbours, and to about 0.03 electron. In our tests an imbalance of under 0.2 electron followed the gradient poorly."]}, "run_times": {"this_property": ["r²SCAN single point with electric field gradients (12 atoms, 240 k-points): 15 s on 4 vCPUs (Intel Xeon).", "r²SCAN single point (12 atoms, 240 k-points): 19 s on 4 vCPUs (Intel Xeon).", "Together these used 2.3 vCPU-minutes."]}}